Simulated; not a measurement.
{"formula": "C40H32N2O4", "space_group": "P-1", "property": "refractive index and optical absorption", "method": {"name": "r²SCAN+rVV10 by independent particles, moved to HSE06's gap, without excitons, local fields, phonons or spin–orbit coupling", "program": "dft", "known_error": "In our tests on three crystals of molecules or rare-gas atoms the refractive index was 6 to 9% too high, partly because their relaxed cells are denser than the measured ones."}, "notes": ["Local fields, which are strong in a molecule or a molecular ion, would lower the index most along its bonds, and can halve the birefringence, though they hardly changed a carbonate's.", "The onsets rest on HSE06's gap, which is too narrow in such crystals, and leave out excitons, which lower a real edge and so take back much of that error, or reverse it. In our two tests, that gap lay 0.3 and 0.4 eV above the measured edge of absorption.", "Coordinates of k are in the reciprocal axes of the conventional cell.", "The remaining notes are on the crystal's structure and ground state.", "In a crystal of molecules, the gap in r²SCAN+rVV10 was typically 35 to 45% narrower than by G₀W₀ in our tests."], "structure": {"cell": {"a": 7.435, "b": 7.573, "c": 13.365, "alpha": 89.36, "beta": 77.21, "gamma": 87.23}, "sites": [["C", "2i", -0.0001, 0.3678, 0.3766], ["C", "2i", 0.0377, 0.7336, 0.0506], ["C", "2i", 0.0932, 0.5707, 0.891], ["C", "2i", 0.0549, 0.199, 0.3374], ["C", "2i", 0.0815, 0.5537, 0.0948], ["C", "2i", 0.1266, 0.4991, 0.3661], ["C", "2i", 0.2547, 0.4755, 0.9239], ["C", "2i", 0.2377, 0.1628, 0.2877], ["C", "2i", 0.2496, 0.4702, 0.0239], ["C", "2i", 0.2778, 0.2209, 0.6551], ["C", "2i", 0.3093, 0.463, 0.3152], ["C", "2i", 0.305, 0.9753, 0.2507], ["C", "2i", 0.3577, 0.2563, 0.5532], ["C", "2i", 0.3643, 0.2956, 0.2761], ["C", "2i", 0.3506, 0.8669, 0.4218], ["C", "2i", 0.3833, 0.1419, 0.719], ["C", "2i", 0.3994, 0.9837, 0.1425], ["C", "2i", 0.4301, 0.8994, 0.3189], ["C", "2i", 0.4637, 0.9943, 0.0509], ["C", "2i", 0.4563, 0.789, 0.4852], ["H", "2i", 0.0425, 0.9053, 0.6539], ["H", "2i", 0.1282, 0.6066, 0.8101], ["H", "2i", 0.0847, 0.63, 0.3966], ["H", "2i", -0.0198, 0.149, 0.0831], ["H", "2i", 0.1422, 0.6036, 0.5838], ["H", "2i", 0.0948, 0.8765, 0.2045], ["H", "2i", 0.1068, 0.5763, 0.1707], ["H", "2i", 0.1327, 0.2533, 0.6852], ["H", "2i", 0.2057, 0.9027, 0.4517], ["H", "2i", 0.2756, 0.316, 0.503], ["H", "2i", 0.3654, 0.4136, 0.8666], ["H", "2i", 0.3196, 0.115, 0.7984], ["H", "2i", 0.3569, 0.4046, 0.0559], ["H", "2i", 0.4078, 0.5659, 0.3069], ["H", "2i", 0.3955, 0.7664, 0.5656], ["H", "2i", 0.5067, 0.266, 0.2367], ["O", "2i", -0.003, 0.8689, 0.1042], ["O", "2i", 0.1564, 0.8611, 0.2626], ["N", "2i", 0.05, 0.7344, 0.9494]], "relaxed_in": "r²SCAN+rVV10", "starting_structure": "a measured one from the Crystallography Open Database"}, "values": {"refractive_index_at_long_wavelengths": 1.79, "electronic_permittivity": 3.19, "refractive_index_at_589_nm": 1.83, "refractive_index_at_589_nm_by_polarisation": {"at 32° from b": 1.72, "at 41° from a": 1.78, "at 33° from c": 1.99}, "birefringence_at_long_wavelengths": 0.238, "birefringence_at_589_nm": 0.272, "abbe_number": 24, "onset_of_direct_absorption_at_1_per_μm_eV": 4.9, "onset_above_band_gap_eV": 0.1, "onset_of_direct_absorption_at_10_per_μm_eV": 5.0, "direct_absorption_at_589_nm_per_μm": 0, "efficiency_of_an_ideal_solar_cell_0.5_μm_thick_by_direct_absorption_percent": 0.0}, "ground_state": {"method": "r²SCAN+rVV10", "program": "dft", "energy_above_hull_meV_per_atom": 249, "magnetic_order": "none"}, "notes_on_the_results": {"notes": ["Every transition is moved up by 0.87 eV, which makes the least direct gap 4.88 eV, as in HSE06. The band gap in HSE06 is 4.80 eV, and without phonons nothing is absorbed between the two.", "The transition across r²SCAN+rVV10's least direct gap, at a point near k = (0.35, 0.2, −0.31), is weak: its Kane energy 2|p|²/m is 0.03 eV, as a mean over polarisations. The first transition at that point whose mean Kane energy is 1 eV or more lies 0.17 eV higher.", "Some polarisation reaches 1 per μm at 4.89 eV, and at 5.04 eV all of them do, a spread of 0.16 eV. The first polarisation lies at 57° from c and the last at 21° from a, 81° apart.", "Up to 12 eV, the mean ε₂, smoothed by 0.1 eV, has a peak of 5.6 at 6.1 eV.", "The remaining notes are on the crystal's structure and ground state.", "Its volume ends 7% smaller than in the measured structure from which it began. The calculation leaves out thermal and zero-point expansion."]}, "run_times": {"this_property": ["HSE06 single point with band energies (78 atoms, 9 k-points, bands at 10 k-points): 70 s on 32 vCPUs (Intel Xeon).", "r²SCAN+rVV10 single point with independent-particle optics (78 atoms, 24 k-points, 295 bands, k·p interpolation between the k-points): 38 s on 16 vCPUs (AMD EPYC).", "r²SCAN+rVV10 single point with independent-particle optics (78 atoms, 24 k-points, 1 k-point for the optics, 115 empty bands): 39 s on 16 vCPUs (AMD EPYC).", "Together these used 58 vCPU-minutes."]}}